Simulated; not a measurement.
{"formula": "CaMn2O4", "space_group": "Fddd", "property": "refractive index and optical absorption", "method": {"name": "r²SCAN+U by independent particles, moved to HSE06's gap, without excitons, local fields, phonons or spin–orbit coupling", "program": "dft", "known_error": "We have no test on magnets, and in our tests on 54 other crystals with direct gaps over 1.2 eV, it missed the refractive index measured below the gap by 3% on average."}, "notes": ["In a magnet one shift for all transitions is crude, and those within an ion's own shell, which colour many such crystals, are missing.", "The onsets share the error of HSE06's gap. In our tests on 44 magnetic insulators of 3d metals, HSE06 missed the measured gap, mostly an edge of absorption, by 0.7 eV on average, and was usually too wide.", "Coordinates of k are in the reciprocal axes of the conventional cell.", "The remaining notes are on the crystal's structure and ground state.", "In our tests on oxides, the gap in r²SCAN with a U missed measured ones by 0.5 eV on average, and was about as often too wide as too narrow.", "r²SCAN+U can choose the wrong magnetic order, or give one to a crystal that really has none."], "structure": {"origin_choice": 2, "cell": {"a": 6.875, "b": 9.093, "c": 10.583}, "sites": [["Ca", "8a", 0.125, 0.125, 0.125], ["Mn", "16d", 0.5, 0.5, 0.5], ["O", "32h", 0.0234, 0.2909, 0.981]], "relaxed_in": "r²SCAN+U (U = 1.7 eV on Mn)", "starting_structure": "a calculated one from the Alexandria database"}, "values": {"refractive_index_at_long_wavelengths": 2.04, "electronic_permittivity": 4.16, "refractive_index_at_589_nm": 2.1, "refractive_index_at_589_nm_by_polarisation": {"along a": 2.16, "along b": 2.24, "along c": 1.88}, "birefringence_at_long_wavelengths": 0.317, "birefringence_at_589_nm": 0.353, "abbe_number": 25, "onset_of_direct_absorption_at_1_per_μm_eV": 3.99, "onset_above_band_gap_eV": 0.4, "onset_of_direct_absorption_at_10_per_μm_eV": 4.83, "direct_absorption_at_589_nm_per_μm": 0, "efficiency_of_an_ideal_solar_cell_0.5_μm_thick_by_direct_absorption_percent": 0.1}, "measured": ["Measured on CaMn2O4 (marokite, Pbcm): refractive index 2.42 (at 589 nm, middle principal value, approximate).", "Measured on CaMn2O4 (marokite, Pbcm): refractive index 2.07 (at 589 nm, least principal value).", "Measured on CaMn2O4 (marokite, Pbcm): refractive index 2.42 (single crystal, at 589 nm, middle principal value, approximate value).", "Measured on CaMn2O4 (marokite, Pbcm): refractive index 2.1 (single crystal, at 589 nm, least principal value, approximate value)."], "ground_state": {"method": "r²SCAN+U", "program": "dft", "energy_above_hull_meV_per_atom": 50, "magnetic_order": "antiferromagnetic"}, "notes_on_the_results": {"notes": ["Every transition is moved up by 1.45 eV, which makes the least direct gap 3.58 eV, as in HSE06. That is also its band gap.", "The transition across r²SCAN+U's least direct gap, at the zone-boundary point k = (0, 1, 0), is forbidden or nearly so: its Kane energy 2|p|²/m is under 0.01 eV. The first transition at that point whose mean Kane energy is 1 eV or more lies 1.24 eV higher.", "Direct absorption that is under 1 per μm, but can still matter in a thick piece, begins at the least direct gap of 3.58 eV.", "Some polarisation reaches 1 per μm at 3.84 eV, and at 4.19 eV all of them do, a spread of 0.35 eV. By axis, it is first reached at 4.19 eV along a, 4.03 eV along b and 3.84 eV along c.", "Up to 11 eV, the mean ε₂, smoothed by 0.1 eV, has peaks of 5.5 at 5.9 eV and 5.4 at 6.9 eV.", "The remaining notes are on the crystal's structure and ground state.", "The crystal lies 50 meV per atom above another structure of this formula, a measured one (COD 9012372) in space group Pbcm."]}, "run_times": {"this_property": ["HSE06 single point with band energies (14 atoms, 45 k-points, bands at 4 k-points, spin-polarised): 38 s on 16 vCPUs (AMD EPYC).", "r²SCAN+U single point with independent-particle optics (14 atoms, 256 k-points, 133 bands, k·p interpolation between the k-points, spin-polarised): 72 s on 16 vCPUs (AMD EPYC).", "r²SCAN+U single point with independent-particle optics (14 atoms, 256 k-points, 1 k-point for the optics, 50 empty bands, spin-polarised): 48 s on 16 vCPUs (AMD EPYC).", "Together these used 42 vCPU-minutes."]}}